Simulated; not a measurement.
{"property": "formation energy and charge levels of a defect in a 2D semiconductor or insulator", "host": "monolayer WSe₂ (2H)", "formula": "WSe2", "defect": "Co on a site of Se", "symbol": "Co_Se", "series": ["Atoms on a site of Se, in monolayer WSe₂, with what is put in changing", "Monolayers with Co on the site of an anion, with the host changing"], "method": "Plane-wave PAW DFT in our DFT code, on a free-standing monolayer that repeats only in its plane, with no symmetry and no vibrations. r²SCAN+rVV10 made 65 rough relaxations in a cell of 48 sites at one k-point, from different sites, remade bonds, random moves and net spins, and from the lowest neutral shapes among 120 relaxations in the learned potential PET-MAD and in another. r²SCAN+rVV10 relaxed the lowest few at each charge in the main cell of 108 sites at Γ, and HSE06, which has no dispersion here, relaxed the lowest few of those, and each charge's shape at the next. r²SCAN+rVV10 also tried HSE06's lowest. rev-vdW-DF2 relaxed only r²SCAN+rVV10's lowest, or failing that HSE06's. Each of these three functionals has its own lattice, which is held. Forces were brought under 0.025 eV/Å. The charges from −2 to +2 were tried. The screened hybrid is a single point on HSE06's structure. It is r²SCAN with a share of exact exchange that follows the sheet's calculated screening, from 6% at short range to 100% at long range. Spin–orbit coupling is only in the values that name it, which are single points with any moment along the normal. Each listed charge's lowest state in the main cell was tested by our DFT code's search for lower electronic states. A charged cell is corrected to a lone defect by our own form of the dielectric-slab correction (after Komsa and others, Phys. Rev. X 4, 031044), with r²SCAN+rVV10's static polarisabilities and the far atoms' potentials.", "lab_check_and_known_error": "This kind missed its lab check for levels, sites and ionisation energies, and passed it for the type of doping. The levels were measured by tunnelling in Mo and W dichalcogenides on substrates, while these sheets are free, and are themselves uncertain by 0.1 to 0.35 eV. With spin–orbit shifts added, HSE06's one-electron levels missed 21 measured depths by 0.30 eV on average (14% of the gap, against a mark of 10%), mostly by being shallower, and ordered 87% of clearly different pairs rightly. Its charge transition levels missed 12 by 0.29 eV (15%), the screened hybrid's by 0.27 (14%), and both ordered only 55% rightly. HSE06 had the measured type of doping in 24 of 26 cases, and the site, shape or spin in 10 of 14, some of them measured on thicker crystals, and two hosts' ionisation energies missed by 3% on average. Before doubtful measurements were set aside those were 25 of 29, 10 of 15 and, for three hosts, 6%. No formation energy was checked against a measurement. In r²SCAN+rVV10, and mostly in Mo and W dichalcogenides, a cell about twice as large moved formation energies and levels by 0.02 eV on average (under 1% of the mean energy or gap), though a shallow carrier's can move by 0.2. In that functional VASP repeated 49 formation energies to 0.02 eV on average (0.7% of their mean size), and 99 levels to under 0.01 eV (0.3% of the gap). In 59 cases from across this kind, a search with three times the starts found an HSE06 state that was over 0.1 eV lower (4% of a typical gap) at 10 of 195 charges, by up to 0.85 eV, though at none in a Mo or W dichalcogenide.", "definitions": "A defect counts as named while its guests stay near their sites and no other atom leaves its own by most of a bond. Other defects of the same atoms, such as swaps, weren't searched in full. Charge transition levels are thermodynamic, between the lowest shapes and spins found at each charge, and include the weakly screened energy of charging a sheet in vacuum. Of the band gaps, only the screened hybrid's and G₀W₀'s have that energy too, so a level just beyond another method's edge (a negative depth) can be inside a free sheet's gap. The screened hybrid's depths can be a few tenths of an eV too large, as its gap is mostly wider than G₀W₀'s and lacks spin–orbit coupling. A substrate or a dielectric would narrow the gap, and make donors and acceptors shallower. A carrier spreads over the cell if its mean weight on the outer half of the atoms is over 60% of that on all. A charge that is only such a carrier isn't counted, and a method that doesn't hold a charge has no value for its levels. A defect that is positive at mid-gap acts as a donor, and one that is negative as an acceptor, while a neutral one may still be a deep trap. There two charges are given where a level lies within 0.1 eV, and a neutral defect's spread carrier counts as given up. The screening length is 2π times the in-plane polarisability. One-electron levels are Kohn–Sham eigenvalues above that method's valence band, aligned by the far atoms with no charge correction. They're among the ten bands on either side of the last filled one, less those that spread over the cell. Without spin or spin–orbit coupling each holds two electrons. HSE06's solid reservoirs have r²SCAN+rVV10's cells, which are scaled to its own minimum unless they hold layers, chains or molecules. In a limit that is rich in one of the host's elements, the monolayer sets the other's, and no further compound is considered. A method in which the monolayer is unstable against its elements has no such limits. Heights count from the bent sheet, and nearest atoms are in Å from the defect's middle, with z along the normal. Moments are Hirshfeld's. A small v is a vacancy.", "notes": ["The functionals differ over magnetic metals, and HSE06 suits them least, so formation energies from metallic Co are less sure, though the levels don't rest on that. In HSE06, r²SCAN+rVV10 and rev-vdW-DF2 that metal has 2.0, 1.7 and 1.6 μB, and a cohesion of 3.2, 4.9 and 5.2 eV an atom.", "Co_Se(0) has opposed moments in HSE06, which favours them, so it may be a broken-symmetry stand-in for the true spin state. Its largest moment is 1.9 μB there, and 1.6 in r²SCAN+rVV10.", "At the charge +2, HSE06 didn't hold a further hole at the defect.", "In HSE06 the level to the charge -2 lies well inside the conduction band, and isn't listed."], "host_values": {"lattice_constants_Å": {"HSE06": [3.287], "r²SCAN+rVV10": [3.299], "rev-vdW-DF2": [3.304]}, "bonds_in_HSE06_Å": {"W–Se": [2.52]}, "band_gap_eV": {"HSE06": 2.08, "screened hybrid": 2.58, "r²SCAN+rVV10": 1.7, "rev-vdW-DF2": 1.6, "r²SCAN+rVV10 with spin–orbit coupling": 1.41, "G₀W₀ from r²SCAN, on HSE06's structure": 2.35}, "valence_band_from_the_vacuum_eV": {"HSE06": -5.47, "screened hybrid": -5.77, "r²SCAN+rVV10": -5.34, "rev-vdW-DF2": -5.31, "r²SCAN+rVV10 with spin–orbit coupling": -5.09}, "static_screening_length_in_r²SCAN+rVV10_Å": 44.1, "formation_energy_eV_per_formula_unit": {"HSE06": -1.94, "r²SCAN+rVV10": -1.62, "rev-vdW-DF2": -1.48}}, "formation_energy_when_neutral_eV": {"from hcp Co and solid Se (P3_121)": {"HSE06": 3.41, "r²SCAN+rVV10": 3.97, "rev-vdW-DF2": 3.8}, "on the two limits": "They are lower bounds, since a guest's own compounds with the host's elements may form first, which can raise them by several eV.", "W-rich, with Co from hcp Co": {"HSE06": 2.44, "r²SCAN+rVV10": 3.16, "rev-vdW-DF2": 3.06}, "Se-rich, with Co from hcp Co": {"HSE06": 3.41, "r²SCAN+rVV10": 3.97, "rev-vdW-DF2": 3.8}}, "charge_with_the_Fermi_level_at_mid_gap": {"HSE06": "0", "screened hybrid": "0", "r²SCAN+rVV10": "0", "rev-vdW-DF2": "0"}, "charges_stable_within_the_gap": {"HSE06": [1, 0, -1], "screened hybrid": [1, 0, -1]}, "charge_transition_levels": [{"transition": "(+1/0)", "from_the_vacuum_eV": {"HSE06": -4.92, "screened hybrid": -5.0, "r²SCAN+rVV10": -5.11, "rev-vdW-DF2": -5.44, "r²SCAN+rVV10 with spin–orbit coupling": -5.08}, "above_the_valence_band_eV": {"HSE06": 0.55, "screened hybrid": 0.77, "r²SCAN+rVV10": 0.24, "rev-vdW-DF2": -0.12, "r²SCAN+rVV10 with spin–orbit coupling": 0.01}, "below_the_conduction_band_eV": {"HSE06": 1.53, "screened hybrid": 1.81, "r²SCAN+rVV10": 1.47, "rev-vdW-DF2": 1.72, "r²SCAN+rVV10 with spin–orbit coupling": 1.4}}, {"transition": "(0/-1)", "from_the_vacuum_eV": {"HSE06": -3.75, "screened hybrid": -3.78, "r²SCAN+rVV10": -3.82, "rev-vdW-DF2": -3.82, "r²SCAN+rVV10 with spin–orbit coupling": -3.81}, "above_the_valence_band_eV": {"HSE06": 1.73, "screened hybrid": 1.98, "r²SCAN+rVV10": 1.52, "rev-vdW-DF2": 1.49, "r²SCAN+rVV10 with spin–orbit coupling": 1.28}, "below_the_conduction_band_eV": {"HSE06": 0.35, "screened hybrid": 0.59, "r²SCAN+rVV10": 0.18, "rev-vdW-DF2": 0.11, "r²SCAN+rVV10 with spin–orbit coupling": 0.14}}], "agreement_of_the_methods": "HSE06, r²SCAN+rVV10 and rev-vdW-DF2 agree on the sign of the formation energy from the elements, and span 0.56 eV, or 14% of the largest. HSE06, screened hybrid, r²SCAN+rVV10 and rev-vdW-DF2 agree on its charge at mid-gap. From the vacuum, the 4 functionals' (+1/0) levels span 0.52 eV, or 25% of HSE06's gap. From the vacuum, the 4 functionals' (0/-1) levels span 0.07 eV, or 3% of HSE06's gap.", "states": [{"charge": 1, "method": "HSE06", "net_spin_μB": 2, "structure": "One Co lies 0.21 Å outwards and 0.05 Å sideways from a site of Se, with 3 W at 2.63 (×2) and 2.67 Å.", "largest_moments_μB": ["Co 2.07"], "Bader_charges_e": ["Co +0.26"], "one_electron_levels_in_the_gap_eV": {"HSE06": ["1.30 (×2): up, empty, 60% on W, 27% on Se, 12% on Co", "1.40 (×2): down, empty, 56% on W, 26% on Se, 18% on Co"], "r²SCAN+rVV10 with spin–orbit coupling": ["0.64: empty", "0.68: empty", "0.76 (×2): empty", "0.97: empty", "1.04: empty"]}, "charge_correction_eV": 0.78, "nearest_atoms": ["Co 0.00 0.00 1.80", "W -1.61 0.94 -0.12", "W 1.54 0.95 -0.13", "W -0.04 -1.80 -0.13", "Se 1.56 -2.73 1.60", "Se 3.15 0.02 1.60", "Se -3.23 0.02 1.61", "Se -1.63 2.80 1.60", "Se -1.65 -2.74 1.60", "Se 1.56 2.81 1.60", "Se -0.04 0.03 -1.84"]}, {"charge": 0, "method": "HSE06", "net_spin_μB": 1, "structure": "One Co lies 0.08 Å outwards from a site of Se, with 3 W at 2.54 and 2.61 (×2) Å.", "largest_moments_μB": ["Co 1.95", "W -0.34", "W -0.34", "W -0.15"], "Bader_charges_e": ["Co +0.19"], "one_electron_levels_in_the_gap_eV": {"HSE06": ["1.65: up, empty, 60% on W, 28% on Se, 12% on Co", "1.70: up, empty, 60% on W, 27% on Se, 13% on Co", "0.17: down, filled, 59% on W, 25% on Se, 16% on Co", "1.93: down, empty, 56% on W, 24% on Co, 20% on Se"], "r²SCAN+rVV10 with spin–orbit coupling": ["0.12: filled", "0.98: empty", "1.12: empty", "1.23: empty", "1.32: empty"]}, "nearest_atoms": ["Co 0.00 0.00 1.68", "W 1.58 0.91 -0.09", "W -1.62 0.97 -0.12", "W 0.02 -1.89 -0.12", "Se 3.20 -0.02 1.61", "Se 1.58 2.78 1.61", "Se -3.21 0.01 1.61", "Se -1.60 -2.78 1.61", "Se 1.61 -2.80 1.61", "Se -1.62 2.80 1.61", "Se -0.02 -0.01 -1.78"], "next_states_found": [{"higher_by_eV": {"HSE06": 0.1}, "net_spin_μB": 3, "structure": "One Co lies 0.15 Å outwards and 0.18 Å sideways from a site of Se, with 3 W at 2.61 (×2) and 2.67 Å."}]}, {"charge": -1, "method": "HSE06", "net_spin_μB": 2, "structure": "One Co lies 0.08 Å sideways from a site of Se, with 3 W at 2.50 and 2.58 (×2) Å.", "largest_moments_μB": ["Co 2.06", "W -0.14"], "Bader_charges_e": ["Co +0.17"], "one_electron_levels_in_the_gap_eV": {"HSE06": ["1.10: up, filled, 60% on W, 27% on Se, 13% on Co", "1.97: up, empty, 67% on W, 23% on Se, 10% on Co", "0.16: down, filled, 66% on W, 28% on Se, 6% on Co", "0.58: down, filled, 54% on W, 24% on Se, 22% on Co"], "r²SCAN+rVV10 with spin–orbit coupling": ["0.15: filled", "0.46: filled", "0.86: filled", "1.36: empty"]}, "charge_correction_eV": 0.72, "nearest_atoms": ["Co 0.00 0.00 1.61", "W 1.62 0.93 -0.06", "W 0.16 -1.89 -0.13", "W -1.56 1.08 -0.13", "Se -1.49 -2.75 1.60", "Se -3.13 0.08 1.60", "Se 1.62 2.82 1.62", "Se 3.26 -0.01 1.62", "Se -1.56 2.88 1.62", "Se 1.71 -2.79 1.62", "Se 0.04 0.02 -1.76"], "next_states_found": [{"higher_by_eV": {"HSE06": 0.18}, "net_spin_μB": 4, "structure": "One Co lies on a site of Se, with 3 W at 2.56 Å."}, {"higher_by_eV": {"HSE06": 0.79}, "net_spin_μB": 0, "structure": "One Co lies 0.13 Å inwards from a site of Se, with 3 W at 2.45 Å."}]}], "run_times": ["r²SCAN+rVV10 single point in our DFT code (48 atoms): 18 s on 4 vCPUs (AMD EPYC).", "r²SCAN+rVV10 rough relaxations of the search, up to eight in turn, in our DFT code, 16 runs (48 atoms): 105 to 2,895 s each on 4 vCPUs (AMD EPYC, Intel Xeon).", "relaxations with a learned potential, and not DFT (48 atoms): 3 s on one shared H100.", "relaxations with the learned potential PET-MAD, and not DFT (48 atoms): 88 s on 16 vCPUs (AMD EPYC).", "r²SCAN+rVV10 single point in our DFT code, 6 runs (108 atoms): 47 to 535 s each on 16 vCPUs (AMD EPYC, Intel Xeon).", "r²SCAN+rVV10 relaxation in our DFT code, 12 runs (108 atoms): 187 to 541 s each on 16 vCPUs (AMD EPYC, Intel Xeon).", "HSE06 single point in our DFT code (108 atoms): 14 s on one H200.", "HSE06 relaxation in our DFT code, 13 runs (108 atoms): 12 to 83 s each on one H200.", "HSE06 search for a lower electronic state in our DFT code, 4 runs (108 atoms): 71 to 102 s each on one H200.", "r²SCAN+rVV10 search for a lower electronic state in our DFT code, 5 runs (108 atoms): 383 to 4,429 s each on 16 vCPUs (AMD EPYC, Intel Xeon).", "screened hybrid single point in our DFT code (108 atoms): 36 s on one H200.", "screened hybrid single point with a search for a lower electronic state in our DFT code, 4 runs (108 atoms): 159 to 238 s each on one H200.", "rev-vdW-DF2 single point in our DFT code (108 atoms): 27 s on 16 vCPUs (AMD EPYC).", "rev-vdW-DF2 relaxation with a search for a lower electronic state in our DFT code, 4 runs (108 atoms): 288 to 742 s each on 16 vCPUs (AMD EPYC, Intel Xeon).", "r²SCAN+rVV10 spin–orbit single point in our DFT code (108 atoms): 15 s on one H200.", "r²SCAN+rVV10 spin–orbit single point with a search for a lower electronic state in our DFT code (108 atoms): 94 s on one H100.", "r²SCAN+rVV10 spin–orbit single point with a search for a lower electronic state in our DFT code, 3 runs (108 atoms): 94 to 127 s each on one H200."]}